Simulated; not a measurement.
{"formula": "CuCd2(PO4)2", "space_group": "P-1", "property": "magnetic ground state among collinear orders", "method": {"name": "r²SCAN", "program": "dft", "known_error": "On insulators without a U in our tests, it told rightly whether a magnet has a net moment or is an antiferromagnet in 124 of 135, missed measured ordered moments by 0.4 μB on average, and gave an order to 9 of 22 that really have none. Its competing phases and elements may have used one too. Put on one zero, their energies agreed within 0.13 meV per atom in nine of ten, but about one magnetic run in fifty ended in another state."}, "notes": ["The moments are spins alone, and a site's is that within a sphere whose radius is about 0.4 of its atom's shortest bond.", "A label such as O2 counts that element's sites, in the structure's order."], "caution": "Some of these results are doubtful; see the notes after them.", "values": {"magnetic_order": "antiferromagnetic", "kind_of_order_is_decided_in_this_method": true, "net_moment_μB_per_formula_unit": 0.0, "site_moments_μB": {"Cu": [0.7, -0.7], "O2": [0.06, -0.06], "O3": [0.06, -0.06]}, "list_of_orders": [{"order": "the ground state's order (spins opposed in none of the Cu–Cu pairs at 4.78 Å, all at 5.62 Å and all at 6.75 Å)", "energy_meV_per_magnetic_atom": -0.6}, {"order": "spins opposed in none of the Cu–Cu pairs at 4.78 Å, all at 5.62 Å and none at 6.75 Å", "energy_meV_per_magnetic_atom": -0.6}, {"order": "spins opposed in none of the Cu–Cu pairs at 4.78 Å, none at 5.62 Å and all at 6.75 Å", "energy_meV_per_magnetic_atom": 0.0}, {"order": "parallel spins", "energy_meV_per_magnetic_atom": 0}, {"order": "spins opposed in all of the Cu–Cu pairs at 4.78 Å, all at 5.62 Å and all at 6.75 Å", "energy_meV_per_magnetic_atom": 1.1}]}, "structure": {"cell": {"a": 4.784, "b": 5.618, "c": 6.752, "alpha": 74.44, "beta": 86.59, "gamma": 70.13}, "sites": [["Cu", "1a", 0, 0, 0], ["Cd", "2i", 0.2964, 0.2813, 0.3096], ["P", "2i", 0.3726, 0.3171, 0.787], ["O", "2i", 0.204, 0.6028, 0.6767], ["O", "2i", 0.2301, 0.2236, 0.9929], ["O", "2i", 0.3091, 0.6941, 0.1621], ["O", "2i", 0.3801, 0.1333, 0.6519]], "relaxed_in": "r²SCAN", "starting_structure": "a measured one from the Crystallography Open Database"}, "ground_state": {"method": "r²SCAN", "program": "dft", "energy_above_hull_meV_per_atom": 0}, "notes_on_the_results": {"notes": ["By their coarse meshes of k-points, the list's energies can be several meV off.", "Spins are parallel out to 4.78 Å, and opposed in all of the Cu–Cu pairs at 5.62 Å and in all at 6.02 Å. The spins form alternating (011) layers, 4.7 Å apart.", "This is the lowest state found from ten collinear starts. The list's distances and energies, per Cu, are from rougher runs with fewer k-points, on the structure relaxed from parallel spins. With the full k-points, and relaxed only where that promised a gain, this state lies 0.6 meV per Cu below parallel spins. Relaxing this order promised next to no gain, so its structure is the one to which the parallel start relaxed. The list leaves out further states, from +1.1 up.", "Without a U, the gap in r²SCAN of a compound with moments on an open d shell can be several times too narrow."]}}